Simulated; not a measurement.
{"formula": "Zn3In2O6", "space_group": "P1", "property": "refractive index and optical absorption", "method": {"name": "r²SCAN by independent particles, moved to HSE06's gap, without excitons, local fields, phonons or spin–orbit coupling", "program": "dft", "known_error": "In our tests on 54 crystals with direct gaps over 1.2 eV, it missed the refractive index measured below the gap by 3% on average, while Abbe numbers were about a quarter too high, and absorption near the edge was often only half the measured."}, "notes": ["The onsets share the error of HSE06's gap. In our tests on 31 oxides and halides of Zn, Cd, Ga, In, Ge, Sn or Sb, HSE06's gap was nearly always narrower than the measured one, by 0.55 eV on average.", "The remaining notes are on the crystal's structure and ground state.", "The gap of an oxide of Zn, Cd, In or tetravalent Sn in r²SCAN is often half the real one."], "structure": {"cell": {"a": 5.816, "b": 6.728, "c": 14.282, "alpha": 83.35, "beta": 85.96, "gamma": 90.04}, "sites": [["Zn", "1a", 0, 0, 0], ["Zn", "1a", -0.0005, 0.488, 0.01], ["Zn", "1a", 0.0608, 0.1035, 0.6078], ["Zn", "1a", 0.1931, 0.7892, 0.8185], ["Zn", "1a", 0.262, 0.8922, 0.4332], ["Zn", "1a", 0.2618, 0.3894, 0.4301], ["Zn", "1a", 0.5024, 0.2494, 1.0027], ["Zn", "1a", 0.5632, 0.338, 0.6098], ["Zn", "1a", 0.6986, 0.5472, 0.8173], ["Zn", "1a", 0.701, 0.0471, 0.8123], ["Zn", "1a", 0.7562, 0.6412, 0.4349], ["Zn", "1a", 0.7611, 0.1413, 0.4315], ["In", "1a", 0.061, 0.5842, 0.6258], ["In", "1a", 0.126, 0.6946, 0.2216], ["In", "1a", 0.1321, 0.1923, 0.2179], ["In", "1a", 0.2029, 0.2886, 0.8136], ["In", "1a", 0.5002, 0.7478, 1.0002], ["In", "1a", 0.5611, 0.8534, 0.6311], ["In", "1a", 0.6303, 0.4409, 0.2228], ["In", "1a", 0.6325, 0.9461, 0.2189], ["O", "1a", 0.0258, 0.0299, 0.8182], ["O", "1a", 0.031, 0.5566, 0.7855], ["O", "1a", 0.0887, 0.6281, 0.4737], ["O", "1a", 0.0873, 0.1336, 0.4677], ["O", "1a", 0.1611, 0.7468, 0.9673], ["O", "1a", 0.1743, 0.2596, 0.9685], ["O", "1a", 0.2102, 0.853, 0.6413], ["O", "1a", 0.2365, 0.318, 0.6514], ["O", "1a", 0.2832, 0.4263, 0.2924], ["O", "1a", 0.286, 0.9247, 0.2941], ["O", "1a", 0.4762, 0.7104, 0.1472], ["O", "1a", 0.4776, 0.214, 0.144], ["O", "1a", 0.5307, 0.7997, 0.796], ["O", "1a", 0.5497, 0.2984, 0.8111], ["O", "1a", 0.5856, 0.38, 0.4685], ["O", "1a", 0.5874, 0.8835, 0.4761], ["O", "1a", 0.6736, 0.0131, 0.9688], ["O", "1a", 0.6848, 0.5021, 0.9657], ["O", "1a", 0.7087, 0.5777, 0.6396], ["O", "1a", 0.7393, 0.1047, 0.6496], ["O", "1a", 0.7814, 0.6776, 0.2956], ["O", "1a", 0.786, 0.1729, 0.2932], ["O", "1a", 0.9738, 0.4625, 0.1477], ["O", "1a", 0.9788, 0.9605, 0.1428]], "relaxed_in": "r²SCAN", "starting_structure": "a calculated one from the Materials Project"}, "values": {"refractive_index_at_long_wavelengths": 1.97, "electronic_permittivity": 3.88, "refractive_index_at_589_nm": 2.07, "refractive_index_at_589_nm_by_polarisation": {"perpendicular to the ab plane": 2.04, "at 7° from a": 2.08, "at 6° from b": 2.08}, "birefringence_at_long_wavelengths": 0.029, "birefringence_at_589_nm": 0.038, "abbe_number": null, "onset_of_direct_absorption_at_1_per_μm_eV": 2.47, "onset_above_band_gap_eV": 0.05, "onset_of_direct_absorption_at_10_per_μm_eV": 3.62, "direct_absorption_at_589_nm_per_μm": 0, "efficiency_of_an_ideal_solar_cell_0.5_μm_thick_by_direct_absorption_percent": 12.3}, "ground_state": {"method": "r²SCAN", "program": "dft", "energy_above_hull_meV_per_atom": 42, "magnetic_order": "none"}, "notes_on_the_results": {"notes": ["Every transition is moved up by 1.21 eV, which makes the least direct gap 2.43 eV, as in HSE06. That is also its band gap.", "The transition across r²SCAN's least direct gap, at Γ, is allowed: its Kane energy 2|p|²/m is 1.46 eV, as a mean over polarisations. That is summed over the 2 transitions within about 0.03 eV of the lowest.", "Some polarisation reaches 1 per μm at 2.45 eV, and at 2.71 eV all of them do, a spread of 0.26 eV. The first polarisation lies at 25° from a and the last perpendicular to the ab plane, 87° apart.", "The mean index rises by 0.1285 from 656 to 486 nm, for an Abbe number of 8.3, which doesn't count, since the crystal absorbs at or near those wavelengths.", "Sunlight (AM1.5G) offers 7.2 mA/cm² above the band gap of 2.43 eV, of which a film 500 nm thick on a mirror, with no reflection at its front, absorbs 6.3. With only the radiative loss of a perfect absorber with that gap, a film's efficiency would be 12.3%."]}, "run_times": {"this_property": ["HSE06 single point with band energies (44 atoms, 24 k-points, bands at 4 k-points): 76 s on 32 vCPUs (AMD EPYC).", "r²SCAN single point with independent-particle optics (44 atoms, 36 k-points, 319 bands, k·p interpolation between the k-points): 1.9 min on 16 vCPUs (AMD EPYC).", "r²SCAN single point with independent-particle optics (44 atoms, 36 k-points, 1 k-point for the optics, 55 empty bands): 69 s on 16 vCPUs (AMD EPYC).", "Together these used 89 vCPU-minutes."]}}